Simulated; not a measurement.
{"fragment": "Si2Cl6", "formula": "Si2Cl6", "covered_by": "Co*, 3 in the cell, or 2.7 a nm²", "face": "CoSi₂(111)", "about": "Part of a network of reactions for the thermal atomic layer deposition of CoSi2 on itself. The slab was cut from the crystal at rev-vdW-DF2's lattice (a = 5.349 Å), and is 10.7 Å thick, with its lowest 50% of atoms held and Si outermost. In rev-vdW-DF2 it had the lowest surface energy of 18 endings of 9 low-index faces that aren't polar, each in its smallest cell, at chemical potentials midway between those of the film's equilibria with its two neighbouring solids. In rev-vdW-DF2's tests of this slab with Cl, CO and an adatom, a finer k-mesh than the energies' moved an energy of adsorption by up to 0.02 eV (1.6%), a wider cell (where the site was the same) by 0.01 eV (1.2%), and more held layers by 0.09 eV (7.5%), where the percentages are of those energies' mean size.", "method": "Plane-wave PAW DFT in our DFT code. rev-vdW-DF2 made the structures and vibrations, from starts that learned potentials proposed, and r²SCAN+rVV10, optB88-vdW and RPBE are single points on those structures. optB88-vdW is close kin to rev-vdW-DF2, so their agreement shows little. RPBE has no dispersion, so it binds large fragments too weakly, to the slab and to each other. A star marks what is adsorbed. Energies are electronic, with no zero-point energy unless they say so. PET-MAD ran with D3 dispersion. The slab is Co36Si72, with its lowest 54 atoms held, in a cell of 1.12 nm² by 30 Å, with a dipole correction. Its k-mesh is 2×2 shifted for structures and 3×3 shifted for energies, which are extrapolated from a Gaussian smearing of 0.2 eV. Each energy had a search for lower electronic states. rev-vdW-DF2's also tested for a magnet, and the other methods have spin only where it found one. But r²SCAN+rVV10, which favours magnets, was tried with spin on this layer in any case. In a bond or a structure the slab's atoms are marked (s) and the layer's (l), and z is from the slab's highest atom under the layer alone. Atoms count as bonded within 1.22 times the sum of their covalent radii plus 0.1 Å, and hollows of different stacking aren't told apart. Wavenumbers are with the slab held still, so by the reduced mass the stretch of a bond to one of its atoms is too low, by up to about half where that atom is much the lighter. The layer is held still too, so the stretch of a heavy atom's bond to one of its light atoms can be several times too low. The layer serves as the surface. Its atoms stay near their places in the lowest arrangement found in which all touch the slab, and none of the slab's moves by over about 1.8 Å. Each energy is taken against that layer alone. Whatever the equation names is added to the whole layer. Whether such a layer would form, or last at a process's temperature, isn't tested here.", "the_layer_alone_in_rev-vdW-DF2": {"copies_by_their_bonds": {"Co to 3 Co and 4 Si": 3}}, "known_errors": ["Against 9 binding energies of H, O and small molecules on Ru, Rh and Ir, derived from measurements, the mean absolute error was 0.33 eV (29% of the mean size) in rev-vdW-DF2, 0.49 (43%) in r²SCAN+rVV10, 0.33 (29%) in optB88-vdW and 0.29 (25%) in RPBE. In rev-vdW-DF2, all of them were too strong. RPBE's error is mostly that of NH₃ and two alkanes, which it binds too weakly or not at all. In rev-vdW-DF2, 7 differences between them of over 0.2 eV (0.61 on average) were 25% off, and 100% had the right sign. So rev-vdW-DF2 missed our pass mark (0.2 eV and 25%, with differences under 50% off and 85% right in sign). Trends between faces are barely tested. No measured case had a halogen, a precursor or a large ligand, or was on Mo or a compound.", "That check is of clean faces. Among spectators only two values were checked, water's binding among O on Ru and CO's barrier to burning among O on Rh (with 0.44 of a layer, against the measured 0.5), and the mean absolute error was 0.18 eV (20% of the mean size) in rev-vdW-DF2, 0.33 (37%) in r²SCAN+rVV10, 0.18 (21%) in optB88-vdW and 0.27 (30%) in RPBE. These are too few for a pass.", "A lower arrangement may exist. A fragment that is no step's reactant has seldom had such a start.", "Of 161 random states and tops on covered faces, a search twice as long from another seed found one lower by over 0.1 eV for 29 (18%), by 1.12 eV at most, and only a higher one for 25. It found one for 1 of the 2 that had none.", "In 14 random cases with no spin in the narrower cells, VASP's r²SCAN+rVV10 gave the saddles' heights over their two ends within 0.008 eV of this program's on average (1.0% of their mean size), and 0.04 eV at worst."], "search": "The learned potential PET-MAD relaxed 112 starts, and then 96 changes to the lowest. The starts brought the free molecule down onto the layer, so a lower form may lie behind a barrier. Another learned potential relaxed the lowest again, with more starts. DFT relaxed 5 of the proposed structures.", "reaction": "Si2Cl6(g) → Si2Cl6*", "its_energy_eV": {"covered": {"rev-vdW-DF2": -1.09, "r²SCAN+rVV10": -0.86, "optB88-vdW": -1.14, "RPBE": 0.39, "range": "1.53 eV, 176% of their mean size (0.28 eV without RPBE)", "signs": "differ, but only by RPBE's"}, "clean": {"rev-vdW-DF2": -0.49, "r²SCAN+rVV10": -0.51, "optB88-vdW": -0.65, "RPBE": 0.37}}, "rise_from_the_clean_face_eV": {"rev-vdW-DF2": -0.6, "r²SCAN+rVV10": -0.35, "optB88-vdW": -0.49, "RPBE": 0.01, "range": "0.61 eV, 168% of their mean size (0.25 eV without RPBE)", "signs": "too near zero to tell"}, "in_rev-vdW-DF2": {"bonded": "Cl to 1 Co (×3)", "bonded_on_the_clean_face": "no bond to the slab", "bonds_to_the_slab_Å": {"Cl1–Co(l)": [2.38], "Cl4–Co(l)": [2.35], "Cl6–Co(l)": [2.33]}, "own_bonds_Å": {"Cl1–Si2": 2.1, "Si2–Cl3": 2.05, "Si2–Cl4": 2.09, "Si2–Si5": 2.37, "Si5–Cl6": 2.08, "Si5–Cl7": 2.04, "Si5–Cl8": 2.05}, "bader_charge_e": -0.11, "bader_charges_e": {"Cl1": -0.7, "Si2": 2.01, "Cl3": -0.71, "Cl4": -0.71, "Si5": 2.15, "Cl6": -0.71, "Cl7": -0.72, "Cl8": -0.71}, "work_function_eV": {"the_layer_alone": 4.92, "with_it": 4.24}, "wavenumbers_cm-1": "23 30 35 51 66 71 82 90 94 121 126 148 173 186 194 200 209 296 404 493 525 531 563 576", "moment_of_the_cell_μB": {"the_layer_alone": 2.09, "with_it": 0}, "structure_Å": "Cl1 0.00 0.00 2.62; Si2 1.88 0.39 3.47; Cl3 1.74 -0.38 5.37; Cl4 3.43 -0.65 2.52; Si5 2.51 2.66 3.64; Cl6 1.26 3.88 2.52; Cl7 4.44 2.92 3.04; Cl8 2.32 3.24 5.59; Co(l) -0.32 0.00 0.26; Co(l) 3.54 -0.01 0.27; Co(l) 1.60 3.39 0.27"}, "notes": ["Si2Cl6* is bound differently on the clean face (no bond to the slab), so the two faces' values are of unlike states."], "doubts": ["Some of these results are doubtful; see the notes after them."], "notes_on_the_results": {"doubts": ["Si2Cl6* has a moment in r²SCAN+rVV10 that differs from rev-vdW-DF2's by over 2 μB, so that energy may include the slab's own magnetism.", "The layer alone has a moment in r²SCAN+rVV10 that differs from rev-vdW-DF2's by over 2 μB, so that energy may include the slab's own magnetism."]}, "run_times": ["a search for a fragment's layers with the learned potential PET-MAD (134 atoms): 1,951 s on 16 vCPUs (AMD EPYC).", "anneals by molecular dynamics, and relaxations with a learned potential, and not DFT (111 atoms): 130 s on one shared H100.", "relaxations with a learned potential, and not DFT, 2 runs (111 to 119 atoms): 1 to 18 s each on one shared H100.", "rev-vdW-DF2 relaxation of a slab in our DFT code, 8 runs (111 to 119 atoms): 163 to 1,186 s each on 16 vCPUs (AMD EPYC, Intel Xeon).", "rev-vdW-DF2 single point on a slab in our DFT code, with a search for lower electronic states, 2 runs (111 atoms): 543 to 861 s each on 32 vCPUs (AMD EPYC, Intel Xeon).", "a search for a fragment's poses with the learned potential PET-MAD (119 atoms): 1,001 s on 16 vCPUs (AMD EPYC).", "r²SCAN+rVV10 single point on a slab in our DFT code, with a search for lower electronic states, 2 runs (111 to 119 atoms): 381 to 1,078 s each on 32 vCPUs (Intel Xeon).", "optB88-vdW single point on a slab in our DFT code, with a search for lower electronic states (111 atoms): 304 s on 32 vCPUs (Intel Xeon).", "RPBE single point on a slab in our DFT code, with a search for lower electronic states (111 atoms): 475 s on 32 vCPUs (Intel Xeon).", "rev-vdW-DF2 single point on a slab in our DFT code, with a search for lower electronic states, 2 runs (111 to 119 atoms): 809 to 945 s each on 16 vCPUs (Intel Xeon).", "rev-vdW-DF2 force constants of an adsorbate by finite differences in our DFT code, 2 runs (119 atoms): 449 to 529 s each on 16 vCPUs (Intel Xeon).", "r²SCAN+rVV10 single point on a slab in our DFT code, with a search for lower electronic states (119 atoms): 195 s on 16 vCPUs (AMD EPYC).", "optB88-vdW single point on a slab in our DFT code, with a search for lower electronic states (119 atoms): 79 s on 16 vCPUs (Intel Xeon).", "RPBE single point on a slab in our DFT code, with a search for lower electronic states (119 atoms): 61 s on 16 vCPUs (AMD EPYC)."]}